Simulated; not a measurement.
{"formula": "Ag5CrBr8", "space_group": "Cmmm", "property": "magnetic ground state among collinear orders", "method": {"name": "r²SCAN+U+rVV10 (U = 1 eV on Cr)", "program": "dft", "known_error": "On oxides and halides with a U in our tests, it told rightly whether a magnet has a net moment or is an antiferromagnet in 158 of 184, missed measured ordered moments by 0.3 μB on average, and gave an order to 10 of 11 that really have none. Its competing phases and elements may have used any of our builds. Put on one zero, their energies agreed within 0.13 meV per atom in nine of ten, but about one magnetic run in fifty ended in another state."}, "notes": ["The moments are spins alone, and a site's is that within a sphere whose radius is about 0.4 of its atom's shortest bond.", "A label such as Br2 counts that element's sites, in the structure's order.", "In our tests on five chlorides and bromides, the gap in r²SCAN with a U was up to 1.5 eV too narrow."], "caution": "Some of these results are doubtful; see the notes after them.", "values": {"magnetic_order": "ferromagnetic", "kind_of_order_is_decided_in_this_method": false, "net_moment_μB_per_formula_unit": 3.0, "magnetisation_T": 0.096, "site_moments_μB": {"Cr": 2.96, "Br2": -0.03, "Br3": -0.04}, "list_of_orders": [{"order": "parallel spins", "energy_meV_per_magnetic_atom": 0}, {"order": "spins opposed in half of the Cr–Cr pairs at 6.88 Å and all at 8.12 Å", "energy_meV_per_magnetic_atom": 0.0}, {"order": "spins opposed in none of the Cr–Cr pairs at 6.88 Å and all at 8.12 Å", "energy_meV_per_magnetic_atom": 0.0}, {"order": "spins opposed in all of the Cr–Cr pairs at 6.88 Å and all at 8.12 Å", "energy_meV_per_magnetic_atom": 0.2}]}, "structure": {"cell": {"a": 8.006, "b": 11.182, "c": 8.118}, "sites": [["Ag", "2a", 0, 0, 0], ["Ag", "8m", 0.25, 0.25, 0.2399], ["Cr", "2d", 0, 0, 0.5], ["Br", "4i", 0, 0.2571, 0], ["Br", "4j", 0, 0.2274, 0.5], ["Br", "8o", 0.227, 0, 0.2815]], "relaxed_in": "r²SCAN+U+rVV10 (U = 1 eV on Cr)", "starting_structure": "a calculated one, made by putting other elements into a structure from the Materials Project or the Crystallography Open Database and relaxing it with the learned potential PET-OMat"}, "ground_state": {"method": "r²SCAN+U+rVV10", "program": "dft", "energy_above_hull_meV_per_atom": 27}, "notes_on_the_results": {"notes": ["By their coarse meshes of k-points, the list's energies can be several meV off.", "The lowest orders that were compared lie within 1 meV per magnetic atom of each other, so in this method the crystal would order only below about 10 K, if at all, unless other pairs of spins couple more strongly.", "The magnetic order is undecided, since the lowest states are too close to rank with confidence. One of them has opposed spins and no net moment, and the values are for another.", "This is the lowest state found from seven collinear starts. The list's distances and energies, per Cr, are from rougher runs with fewer k-points, on the structure relaxed from parallel spins. With the full k-points, and relaxed only where that promised a gain, the best other state lies within 0.1 meV per Cr of it. The gap depends on the order: in r²SCAN+U+rVV10 and on the same k-points, another state, with opposed spins and no net moment, has a gap that is 0.09 eV wider. The list leaves out further states, from +0.2 up."]}}